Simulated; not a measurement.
{"formula": "Ag2Zn3F8", "space_group": "C2/m", "property": "point defect", "of": {"defect": "S on F's site", "site": ["F", "4i", 0.0974, 0, 0.6749]}, "method": {"name": "r²SCAN supercell at one k-point, searched from several starting structures in PBEsol, corrected for its size, and set against HSE06's band edges", "program": "VASP 6.6.1, with our DFT code for the band edges and the permittivity, and pydefect 0.10.1 for the correction", "known_error": "Twenty-four acceptors' levels were 0.26 eV from measured ones on average, and mostly too deep, and localised holes were up to 0.8 eV too deep; formation energies were 0.5 eV off for Schottky and Frenkel pairs, nearly all in halides, and a like calculation of neutral oxygen vacancies was 0.8 eV off."}, "notes": ["The remaining notes are on the crystal's structure and ground state.", "r²SCAN puts Cu's and Ag's filled d levels too high, so such a compound's gap is typically 1 to 2 eV too narrow, and can close."], "caution": "Some of these results are doubtful; see the notes after them.", "structure": {"cell": {"a": 10.942, "b": 6.244, "c": 5.277, "beta": 92.03}, "sites": [["Ag", "4i", 0.2786, 0, 0.9839], ["Zn", "2a", 0, 0, 0], ["Zn", "4h", 0, 0.2585, 0.5], ["F", "4i", 0.0974, 0, 0.6749], ["F", "4i", 0.3969, 0, 0.3633], ["F", "8j", 0.0988, 0.223, 0.1886]], "relaxed_in": "r²SCAN", "starting_structure": "a calculated one from the Alexandria database"}, "values": {"host_band_gap_eV": 3.6, "stable_charges": [0, -1], "further_charges_may_be_stable": true, "transition_levels": [{"charges": "0/-1", "above_valence_band_eV": 2.05, "below_conduction_band_eV": 1.55, "kind": "hole localised at the defect"}], "formation_energy_with_fermi_level_at_valence_band_top_eV": {"0": 1.63, "-1": 3.68}, "formation_energy_with_fermi_level_in_mid_gap_eV": 1.63, "growth_for_these_energies": {"favours_the_defect": "most", "chemical_potentials_from_elements_at_0_K_eV": {"S": -0.24, "F": -2.19}, "in_equilibrium_with": ["the phases into which the crystal would decompose, in its place", "solid ZnF₂ from the Materials Project", "solid AgZnF₃ (structure by analogy)", "solid Ag₂F from the Materials Project", "solid SF₆ from the Materials Project"]}, "unpaired_electrons": {"0": 1, "-1": 0}, "capture_of_a_carrier": {"charge_before": 0, "captures": "electron", "zero_phonon_line_eV": 1.55, "relaxation_energy_eV": 1.37, "mean_phonon_energy_meV": 43, "huang_rhys_factor": 31.8, "classical_barrier_to_nonradiative_capture_eV": 0.01, "emission_peak_if_radiative_eV": null, "emission_width_at_300_K_eV": null}}, "ground_state": {"method": "r²SCAN", "program": "our DFT code", "energy_above_hull_meV_per_atom": 57, "magnetic_order": "none"}, "notes_on_the_results": {"notes": ["Charges from +1 to −1 were calculated, in a supercell of 78 atoms whose images lie 10.6 Å apart. There, at one mean-value k-point, away from Γ, VASP relaxed eleven defect structures with PBEsol, and then, with r²SCAN, the best at each charge that the defect held. A relaxation stops, often at its first step in the second functional, once it is predicted to gain under 4 meV more in the first or 8 meV in the second, and that gain is counted. One that runs out of steps may have up to 50 meV left. The size correction (after Kumagai and Oba) uses a static permittivity of 6.9 to 8.3 by axis. Of three sites it is on the one that is lowest at a charge of −1, by 0.07 and 0.12 eV in PBEsol. Its other charges were started only there, and on another site its levels may differ.", "Aligned by the mean electrostatic potential, HSE06's valence-band top lies 1.08 eV below r²SCAN's, and its conduction-band bottom 0.55 eV above r²SCAN's, whose gap is 1.97 eV with the supercell's settings. Unless it is said below, a deep level stays put while those edges move, so its depth changes by that edge's shift.", "At the level (0/−1) the hole is localised on a single Ag (one with 4 F neighbours). Its energy is taken from the orbital that it empties, in the distorted cell with that orbital filled, since r²SCAN would spread it out, and moves with the valence-band top from r²SCAN to HSE06. It isn't known whether the defect can turn positive, since no starting structure put a second hole into the first one's distortion.", "At a charge of −1, it has 3 Zn at 2.33 Å and 1 Ag at 2.36 Å, where F had 3 Zn at 2.05 to 2.13 Å and 1 Ag at 2.52 Å, and lies 0.5 Å off the site. At a charge of 0 the defect has the localised hole. 80% of its orbital is on one Ag. The Ag's 4 bonds to F, of 2.34 to 2.45 Å, change by between −0.25 and +0.01 Å. Farther out, one F at 2.58 Å moves most, by 0.46 Å inwards.", "These energies put the crystal 57 meV per atom above its competing phases of other formulas, so it is taken as level with them, which narrows the chemical potentials' range or fixes them.", "At a charge of 0 the defect can capture an electron from the conduction-band bottom, which frees 1.55 eV. The atoms then move, by 5.6 amu^½ Å in mass-weighted distance, and give 1.37 eV to phonons, so the emission peaks at 0.18 eV. Of that relaxation, 0.43 eV is the correction for the cell's size, mostly for the ions' polarisation beyond it. The motion and its forces are only those within the cell. By the forces that set off that motion, the phonons' mean energy is 43 meV, and so the Huang–Rhys factor is 32. That makes the band 0.57 eV wide at half its height in the cold, and 0.69 eV at 300 K. The two states' parabolas cross 0.01 eV up, which is the classical barrier to capture without light. Any error in HSE06's gap passes into these energies. Stiff modes rule the phonons' mean energy, so the Huang–Rhys factor is a lower bound. By these energies so much of what the capture frees goes to phonons that it would hardly give light, so its peak and width are only for information. In our tests in GaN, this method's emission peaks were 0.15 to 0.9 eV too low.", "At a charge of +1, r²SCAN's own state would be stable. It is left out, since this method can't put a further hole's energy on the same footing as the trapped first one's, so the defect may well turn positive.", "These further numbers aren't settled. A state at a charge of +1 isn't counted, since this method can't put a further, loosely held hole on the same footing as the trapped first one. If it is counted, then by r²SCAN's own states, at +1, 0 and −1, without the trapped one, (+1/0) lies 0.83 eV above the valence-band top.", "By this method a hole also traps itself in the perfect crystal, by 1.35 eV, so no more than the rest of its depth binds it to the defect.", "F₂ is taken as no richer than at 1000 K and 1 bar, and all else is at 0 K. No growth is in equilibrium with so unstable a crystal. Its own atoms' chemical potentials are on average 0.06 eV higher than those that are used, and one element's may be many times that, which would shift the formation energies, but not the levels.", "Only the nearest neighbours are listed, so longer bonds may be left out. HSE06 often makes so wide a gap too narrow, by a few tenths of an eV or, in the widest, by over 2 eV, so levels may lie further from one edge or both than is given, and one just inside the true gap may be missed. The edges' error also passes into the formation energies of charged states, and of those with a shallow or localised carrier."]}, "run_times": {"this_property": ["Our DFT code, r²SCAN single point (13 atoms, 50 k-points): 7 s on 4 vCPUs (Intel Xeon).", "Our DFT code, HSE06 single point (13 atoms, 50 k-points): 31 s on 16 vCPUs (AMD EPYC).", "Our DFT code, r²SCAN single point with band energies (13 atoms, 135 k-points, bands at 4 k-points): 11 s on 4 vCPUs (Intel Xeon).", "Our DFT code, r²SCAN DFPT Γ-point phonons, permittivity and Born charges with their ground state (13 atoms, 90 k-points, further k-points of its own for the field's response): 63 s on 16 vCPUs (Intel Xeon).", "pydefect, finite-size charge corrections, 17 runs: 2 to 3 s each on 4 vCPUs, summing to 40 s.", "Its runs, timed or not, include those on the perfect crystal, and any on an element, but not those behind its hull of competing phases."]}}